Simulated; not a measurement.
{"material": "amorphous Hf₈₂Si₁₈ oxide", "family": "amorphous high-κ oxides", "design": {"base": "Hf", "second": "Si", "second_percent": 18, "third": null, "third_percent": 0, "fourth": null, "fourth_percent": 0, "nitrogen": 0}, "nominal_atomic_percent": {"Hf": 27.33, "O": 66.67, "Si": 6.0}, "method": "One cell of this glass, which learned potentials quenched from the melt and DFT then relaxed. One cell's values scatter about the glass's. Springs kept the hot anions from pairing. So fast a quench leaves more disorder than a real glass has, and the composition may really crystallise or unmix. VASP then calculated the cells in r²SCAN+rVV10 at one k-point, without spin. A cell counts as relaxed if no force is over 0.15 eV/Å. A learned potential proposes how the ions follow a strain or a field, and directions in which it slides are pinned. That can leave one cell's modulus a fifth too high. The moduli are Voigt's averages, an upper bound. Neighbours are counted within 1.32 times the cation's usual distance to its three nearest anions, and their means are over the cations. The mean bond length averages each kind of bond's median. The formation energy is from the elements' crystals and molecules, whose runs had their own cutoff and k-meshes, with no correction. The electrons' responses are plain r²SCAN's. The spectrum is of independent electrons on a finer mesh, with the empty bands raised by HSE06's shift. Tauc's line is fitted where α is 30,000 to 200,000 per cm, and no gap is given where it ends well below the cells' lowest transitions. The index is at 633 nm, from ε∞ in a finite field, with that spectrum's dispersion.", "check_against_measurements": {"summary": "Against measurements on dense films and bulk glasses of oxides and oxynitrides, this method's mean error, and its root-mean-square error in a change, were: density 1% low and 5% (45 cases); Young's modulus 18% low and 21% (29 cases); index 1% high and 3% (34 cases); dielectric constant κ 3% low and 37% (76 cases); Tauc gap 13% low and 23% (31 cases, and 1 with no value). Over amorphous materials of all sorts, they were 1% high and 2% for 50 bond lengths, and 1% high and 13% for 53 coordination numbers. No formation energy or thermal conductivity was compared.", "properties": {"density": {"bar": "met", "least_change_taken_as_resolved": "12%"}, "Young's modulus": {"bar": "missed, with an error in a change of 21% (23% among films), against a bar of 11% and 64% for predicting no change", "least_change_taken_as_resolved": "26%"}, "refractive index": {"bar": "missed, with an error in a change of 4.1% among films, against a bar of 3.5% and 19% for predicting no change", "least_change_taken_as_resolved": "7%"}, "dielectric constant κ": {"bar": "missed, with an error in a change of 37% (45% among films), against a bar of 15% and 90% for predicting no change", "least_change_taken_as_resolved": "57%"}, "Tauc gap": {"bar": "missed, with an error in a change of 23%, against a bar of 9% and 39% for predicting no change", "least_change_taken_as_resolved": "26%"}, "mean bond length": {"bar": "missed, with an error in a change of 2.7% among films, against a bar of 2% and 22% for predicting no change", "least_change_taken_as_resolved": "4%"}, "mean coordination number": {"bar": "missed, with an error in a change of 13% (15% among films), against a bar of 10% and 69% for predicting no change", "least_change_taken_as_resolved": "17%"}}}, "atoms_in_the_cell": {"Hf": 27, "O": 66, "Si": 6}, "density_g_per_cm3": 8.109, "youngs_modulus_gpa": 131.943, "mean_coordination": 5.848, "mean_bond_length_angstrom": 2.041, "formation_energy_ev_per_atom": -3.566, "static_dielectric_constant": 16.196, "refractive_index": 1.985, "tauc_gap_ev": 5.748, "bulk_modulus_gpa": 112.329, "shear_modulus_gpa": 50.583, "electronic_dielectric_constant": 3.838, "hse06_gap_between_levels_at_gamma_ev": 5.412, "failures": [], "structure_from_the_learned_potential": {"cubic_cell_side_angstrom": 10.737, "positions_angstrom": {"Hf": [[7.983, 7.33, 9.46], [8.579, 6.513, 2.188], [6.679, 2.465, 5.59], [0.27, 7.986, 10.236], [3.491, 5.744, 6.199], [0.991, 2.572, 6.644], [3.973, 3.903, 3.25], [1.447, 0.663, 9.928], [7.967, 1.254, 10.202], [9.334, 4.506, 10.252], [6.789, 4.298, 8.204], [9.821, 10.548, 7.832], [3.28, 9.291, 1.891], [4.745, 7.266, 9.662], [5.736, 10.21, 4.019], [0.627, 4.864, 3.906], [6.646, 9.835, 7.258], [5.615, 4.599, 0.541], [9.985, 1.526, 4.398], [9.358, 5.228, 6.398], [4.082, 3.051, 8.181], [4.497, 1.443, 0.455], [9.546, 8.293, 5.343], [1.886, 8.29, 7.379], [7.7, 3.434, 2.402], [6.407, 9.59, 0.992], [9.398, 9.805, 2.315]], "O": [[2.94, 0.015, 0.493], [2.505, 10.025, 6.749], [9.364, 2.923, 0.919], [10.589, 6.271, 5.157], [4.627, 8.694, 0.322], [7.733, 4.945, 0.856], [8.456, 9.555, 6.515], [7.287, 9.815, 2.885], [4.857, 10.715, 7.454], [8.612, 5.524, 8.501], [3.265, 1.799, 9.543], [8.074, 2.218, 3.993], [2.294, 7.724, 2.469], [1.341, 9.388, 9.223], [5.962, 8.563, 5.302], [4.29, 5.976, 0.355], [3.896, 0.376, 4.899], [10.399, 3.581, 5.273], [6.001, 0.329, 10.351], [4.936, 4.828, 7.375], [3.568, 7.22, 8.092], [1.312, 1.381, 4.938], [4.733, 6.147, 4.668], [5.927, 4.386, 2.601], [4.177, 3.275, 1.256], [2.309, 7.212, 5.807], [6.913, 6.892, 3.29], [6.309, 5.887, 9.506], [7.369, 7.814, 0.631], [3.052, 2.167, 3.17], [0.28, 3.076, 2.952], [2.402, 5.132, 2.563], [3.124, 1.939, 6.753], [5.941, 2.49, 7.448], [0.1, 8.98, 6.716], [8.406, 6.95, 6.269], [9.499, 6.545, 0.028], [6.376, 8.385, 8.689], [8.145, 3.15, 9.29], [2.403, 4.398, 5.083], [7.811, 0.334, 8.366], [2.161, 10.378, 3.138], [10.159, 0.941, 2.318], [9.378, 8.655, 9.044], [4.82, 8.479, 3.157], [7.693, 4.093, 6.346], [5.414, 3.392, 9.679], [8.875, 4.877, 3.272], [5.138, 3.079, 4.697], [1.141, 2.057, 0.566], [8.248, 10.422, 0.701], [9.872, 1.384, 6.432], [0.032, 4.24, 7.6], [4.946, 0.076, 2.136], [0.038, 9.11, 1.057], [0.982, 1.207, 8.046], [9.369, 7.997, 3.27], [6.774, 2.298, 0.993], [0.842, 6.632, 8.412], [6.591, 0.456, 5.517], [0.167, 6.044, 2.246], [9.735, 10.268, 4.315], [9.983, 0.687, 9.73], [1.715, 6.767, 0.196], [0.569, 4.473, 10.04], [2.445, 4.389, 7.983]], "Si": [[10.723, 2.277, 1.59], [2.559, 0.91, 3.985], [1.064, 5.037, 8.621], [3.615, 0.372, 6.557], [5.646, 7.382, 4.126], [1.71, 6.415, 1.766]]}}, "structure_relaxed_by_dft": {"cubic_cell_side_angstrom": 10.736, "positions_angstrom": {"Hf": [[7.986, 7.324, 9.437], [8.59, 6.51, 2.173], [6.683, 2.454, 5.592], [0.262, 7.994, 10.232], [3.484, 5.74, 6.207], [1.007, 2.593, 6.64], [3.985, 3.899, 3.229], [1.456, 0.666, 9.915], [7.961, 1.246, 10.191], [9.334, 4.495, 10.252], [6.787, 4.29, 8.201], [9.825, 10.543, 7.827], [3.271, 9.265, 1.879], [4.752, 7.272, 9.65], [5.724, 10.204, 4.018], [0.618, 4.869, 3.917], [6.65, 9.843, 7.254], [5.631, 4.609, 0.529], [9.987, 1.533, 4.408], [9.348, 5.23, 6.406], [4.082, 3.05, 8.195], [4.488, 1.433, 0.474], [9.542, 8.289, 5.338], [1.884, 8.29, 7.364], [7.695, 3.431, 2.405], [6.411, 9.586, 0.996], [9.392, 9.81, 2.328]], "O": [[2.93, 10.73, 0.482], [2.509, 10.025, 6.743], [9.371, 2.935, 0.938], [10.565, 6.285, 5.157], [4.631, 8.692, 0.313], [7.743, 4.94, 0.854], [8.457, 9.556, 6.512], [7.288, 9.823, 2.888], [4.859, 10.724, 7.448], [8.613, 5.51, 8.5], [3.268, 1.798, 9.556], [8.078, 2.232, 4.002], [2.293, 7.706, 2.511], [1.317, 9.396, 9.199], [5.946, 8.555, 5.296], [4.302, 5.993, 0.358], [3.892, 0.38, 4.893], [10.394, 3.589, 5.284], [5.991, 0.333, 10.355], [4.935, 4.828, 7.382], [3.562, 7.205, 8.079], [1.32, 1.39, 4.933], [4.722, 6.135, 4.659], [5.929, 4.4, 2.593], [4.19, 3.288, 1.244], [2.293, 7.2, 5.795], [6.917, 6.886, 3.283], [6.315, 5.887, 9.503], [7.381, 7.814, 0.625], [3.062, 2.158, 3.143], [0.286, 3.079, 2.965], [2.393, 5.125, 2.58], [3.129, 1.951, 6.756], [5.937, 2.494, 7.445], [0.1, 8.979, 6.708], [8.389, 6.959, 6.305], [9.496, 6.545, 0.013], [6.374, 8.384, 8.695], [8.135, 3.144, 9.301], [2.378, 4.38, 5.118], [7.806, 0.335, 8.364], [2.169, 10.364, 3.131], [10.167, 0.942, 2.331], [9.373, 8.662, 9.043], [4.83, 8.471, 3.134], [7.691, 4.086, 6.343], [5.419, 3.395, 9.676], [8.879, 4.874, 3.269], [5.148, 3.052, 4.672], [1.148, 2.049, 0.573], [8.25, 10.431, 0.708], [9.872, 1.387, 6.433], [0.037, 4.248, 7.609], [4.939, 0.057, 2.128], [0.041, 9.116, 1.061], [0.994, 1.213, 8.033], [9.359, 7.997, 3.264], [6.768, 2.297, 1.0], [0.839, 6.641, 8.422], [6.59, 0.443, 5.518], [0.159, 6.042, 2.244], [9.738, 10.265, 4.321], [9.976, 0.702, 9.719], [1.724, 6.795, 0.207], [0.575, 4.482, 10.056], [2.449, 4.39, 7.998]], "Si": [[10.732, 2.278, 1.602], [2.557, 0.908, 3.972], [1.07, 5.044, 8.634], [3.612, 0.383, 6.552], [5.644, 7.37, 4.118], [1.71, 6.413, 1.776]]}}, "run_times": ["melt and quench on the learned potential PET-MAD-S 1.6 (with VASP's single points, to correct its pressure), 5 runs (99 to 102 atoms): 6,500 to 8,728 s each on 4 vCPUs (AMD EPYC).", "r²SCAN+rVV10 relaxation in VASP, 6 runs (99 to 102 atoms): 274 to 486 s each on 16 vCPUs (AMD EPYC, Intel Xeon).", "r²SCAN response to a field in VASP, 4 runs (99 atoms): 993 to 1,808 s each on 16 vCPUs (AMD EPYC, Intel Xeon).", "r²SCAN+rVV10 force constants in VASP, 4 runs (99 atoms): 430 to 773 s each on 16 vCPUs (AMD EPYC, Intel Xeon).", "r²SCAN+rVV10 elastic constants in VASP, 6 runs (99 to 102 atoms): 820 to 2,600 s each on 16 vCPUs (AMD EPYC, Intel Xeon).", "HSE06 levels in VASP, 4 runs (99 atoms): 213 to 329 s each on 16 vCPUs (AMD EPYC, Intel Xeon).", "r²SCAN optical spectrum in VASP, 4 runs (99 atoms): 717 to 900 s each on 16 vCPUs (AMD EPYC).", "melt and quench on the learned potential PET-MAD-S 1.6 (99 atoms): 7,806 s on 4 vCPUs (AMD EPYC)."]}